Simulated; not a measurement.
{"formula": "CoZn7", "space_group": "Fm-3m", "property": "magnetic ground state among collinear orders", "method": {"name": "r²SCAN", "program": "dft", "known_error": "On metals of V to Ni other than oxides and halides in our tests, it told rightly whether a magnet has a net moment or is an antiferromagnet in 82 of 96, made strong magnets' net moments 14% too large on average, and gave moments to 13 of 22 that have no magnetic order. Its competing phases and elements may have used any of our builds. Put on one zero, their energies agreed within 0.13 meV per atom in nine of ten, but about one magnetic run in fifty ended in another state."}, "notes": ["The moments are spins alone, and a site's is that within a sphere whose radius is about 0.4 of its atom's shortest bond.", "Moments that are too large can reverse the polarisation's sign, as they do in iron.", "r²SCAN puts the magnetic metals Cr, Fe and Co too low in energy beside many of their compounds, so one that has been made can seem unstable, most of all where that element is among its competing phases.", "In our tests r²SCAN made most magnetic metals' net moments too large, a few by over half. A weak moment can be several times too large, and even a large one may not be real."], "caution": "Some of these results are doubtful; see the notes after them.", "values": {"magnetic_order": "ferromagnetic", "kind_of_order_is_decided_in_this_method": true, "net_moment_μB_per_formula_unit": 1.08, "magnetisation_T": 0.12, "site_moments_μB": {"Co": 1.3}, "spin_polarisation_at_fermi_level_percent": -48, "list_of_orders": [{"order": "parallel spins", "energy_meV_per_magnetic_atom": 0}, {"order": "spins opposed in 1/4 of the Co–Co pairs at 5.32 Å", "energy_meV_per_magnetic_atom": 19.7}, {"order": "spins opposed in 2/3 of the Co–Co pairs at 5.32 Å", "energy_meV_per_magnetic_atom": 21}, {"order": "spins opposed in half of the Co–Co pairs at 5.32 Å (1.0 μB on Co)", "energy_meV_per_magnetic_atom": 56}]}, "structure": {"cell": {"a": 7.517}, "sites": [["Co", "4a", 0, 0, 0], ["Zn", "4b", 0.5, 0.5, 0.5], ["Zn", "24d", 0, 0.25, 0.25]], "relaxed_in": "r²SCAN", "starting_structure": "a calculated one from the Alexandria database"}, "ground_state": {"method": "r²SCAN", "program": "dft", "energy_above_hull_meV_per_atom": 74}, "notes_on_the_results": {"notes": ["By their coarse meshes of k-points, the list's energies can be several meV off.", "The polarisation is averaged over about 0.1 eV, and is negative since it favours the minority spin.", "This is the lowest state found from five collinear starts. The list's distances and energies, per Co, are from rougher runs with fewer k-points, on the structure relaxed from parallel spins. With the two compared states relaxed and with the full k-points, the best other state of short period (spins opposed in 2/3 of the pairs at 5.32 Å) lies 33 meV per Co higher. An order that turns over less often, as with two layers up and two down, or unevenly, as with one spin in four, lies closer to parallel spins, at +19.7 meV per Co in the rougher runs, but isn't counted as the best other state. The list leaves out the state without moments, which lies at +58."]}}